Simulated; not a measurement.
{"formula": "W3MoSe4S4", "space_group": "P-6m2", "property": "effective masses", "method": {"name": "r²SCAN+rVV10 without spin–orbit coupling or phonons, as the bare bands' conductivity masses, averaged over each edge's carriers at 300 K", "program": "The DFT code and BoltzTraP2 26.3.1", "known_error": "In our tests against HSE06 with spin–orbit coupling, r²SCAN's mean masses were 8% off for the electrons of 12 semiconductors and 13% off for the holes of nine, which were mostly too light."}, "notes": ["A carrier's mass is the harmonic mean over directions.", "The distance to the next band is the least at one k-point, among the states within 0.1 eV of the edge.", "Spin–orbit coupling on its heavy atoms can change the masses markedly.", "Values are capped at 50 mₑ. A heavier mass is only rough, and the interpolation's noise can make it far too light.", "The remaining notes are on the crystal's structure and ground state.", "With spin–orbit coupling a gap in r²SCAN+rVV10 is usually too narrow, so it needn't be nearer the real one than the gap without."], "caution": "Some of these results are doubtful; see the notes after them.", "structure": {"cell": {"a": 3.232, "c": 25.639}, "sites": [["W", "1a", 0, 0, 0], ["W", "2h", "1/3", "2/3", 0.2501], ["Mo", "1b", 0, 0, 0.5], ["Se", "2h", "1/3", "2/3", 0.0659], ["Se", "2h", "1/3", "2/3", 0.4344], ["S", "2g", 0, 0, 0.19], ["S", "2g", 0, 0, 0.3103]], "relaxed_in": "r²SCAN+rVV10", "starting_structure": "a calculated one from the Alexandria database"}, "values": {"electron_mass_mₑ": 0.44, "electron_masses_by_direction_mₑ": {"in the ab plane": 0.29, "along c": "over 50"}, "electron_density_of_states_mass_mₑ": 1.5, "effective_density_of_conduction_states_at_300_K_per_cm3": 4.7e+19, "conduction_bottom_at": "K", "distance_to_the_next_conduction_band_eV": 0.0, "hole_mass_mₑ": 0.91, "hole_masses_by_direction_mₑ": {"in the ab plane": 0.7, "along c": 2.3}, "hole_density_of_states_mass_mₑ": 0.82, "effective_density_of_valence_states_at_300_K_per_cm3": 1.9e+19, "valence_top_at": "Γ", "distance_to_the_next_valence_band_eV": 0.06}, "ground_state": {"method": "r²SCAN+rVV10", "program": "dft", "energy_above_hull_meV_per_atom": 14, "magnetic_order": "none"}, "notes_on_the_results": {"notes": ["Electrons, whose edge lies at K: 0.29 mₑ in the ab plane and over 1500 along c, with a harmonic mean of 0.44. Their density-of-states mass, with all bands and valleys, is 1.53 mₑ. Two bands meet at the edge.", "With spin–orbit coupling the valence top is at K, so the holes' masses may differ from these.", "The remaining notes are on the crystal's structure and ground state.", "The crystal's relaxation began in space group P3m1 with 12 atoms in the primitive cell, and ended within 0.03 Å of the higher symmetry of space group P-6m2.", "At its size, the gap in r²SCAN+rVV10 is typically 20 to 40% too narrow, by our tests, and can be under half the real one."]}, "run_times": {"this_property": ["r²SCAN+rVV10 single point with band energies, 5 runs (12 atoms, 200 k-points): from 11 s (bands at 72 k-points) to 39 s (bands at 320 k-points) on 16 vCPUs (AMD EPYC), summing to 1.7 min.", "r²SCAN+rVV10 single point with band energies, 2 runs (12 atoms, 200 k-points): 19 s (bands at 1 k-point) and 23 s (bands at 5 k-points) on 4 vCPUs (AMD EPYC).", "BoltzTraP2, band interpolation and Boltzmann transport (12 atoms, 5 bands, 194 irreducible k-points): 15 s on 4 vCPUs (AMD EPYC).", "Together these used 31 vCPU-minutes."]}}